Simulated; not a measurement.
{"formula": "Ti2FePd9", "space_group": "P4/mmm", "property": "electric field gradients and quadrupole couplings", "method": {"name": "r²SCAN", "program": "our DFT code", "known_error": "In our tests on 74 crystals, none a known magnet or with a U, 83 quadrupole couplings lay typically 10% from the measured ones, but small ones can be far off, and in four salts with nearly degenerate d orbitals Fe's Mössbauer splittings were mostly 1.6 to 3 times too large."}, "notes": ["The gradients are for atoms at rest. Vzz is the tensor's principal value of largest size. A coupling is the size of eQVzz/h, for the isotope's tabulated quadrupole moment Q (Stone, IAEA, INDC(NDS)-0833, 2021). A site's number counts its element's sites in the structure's order.", "The gradients are those of the magnetic state, whose order, uneven filling of the orbitals or slight distortion can give a site a gradient or an asymmetry that the structure's symmetry forbids. Where it makes a site's atoms differ, the largest is given. An NQR line leaves out the hyperfine field of that order, which would split it.", "The remaining notes are on the crystal's structure and ground state.", "r²SCAN can give a metal moments that are too large, or that the real one lacks, and can choose the wrong order."], "caution": "Some of these results are doubtful; see the notes after them.", "structure": {"cell": {"a": 3.882, "c": 11.663}, "sites": [["Ti", "2g", 0, 0, 0.3292], ["Fe", "1a", 0, 0, 0], ["Pd", "1c", 0.5, 0.5, 0], ["Pd", "2e", 0, 0.5, 0.5], ["Pd", "2h", 0.5, 0.5, 0.334], ["Pd", "4i", 0, 0.5, 0.1678]], "relaxed_in": "r²SCAN", "starting_structure": "a calculated one from the Alexandria database"}, "values": {"sites": {"Ti": {"Vzz_1e21_V_per_m2": 0.03}, "Fe": {"Vzz_1e21_V_per_m2": -0.17, "asymmetry": 0.38}, "Pd1": {"Vzz_1e21_V_per_m2": -5.09, "asymmetry": 0.09, "isotope": "105Pd", "quadrupole_coupling_size_MHz": 81.2, "highest_NQR_line_MHz": 24.3}, "Pd2": {"Vzz_1e21_V_per_m2": -7.61, "asymmetry": 0.07, "isotope": "105Pd", "quadrupole_coupling_size_MHz": 121, "highest_NQR_line_MHz": 36.4}, "Pd3": {"Vzz_1e21_V_per_m2": -8.22, "asymmetry": 0.01, "isotope": "105Pd", "quadrupole_coupling_size_MHz": 131, "highest_NQR_line_MHz": 39.3}, "Pd4": {"Vzz_1e21_V_per_m2": -6.89, "asymmetry": 0.1, "isotope": "105Pd", "quadrupole_coupling_size_MHz": 110, "highest_NQR_line_MHz": 32.9}}}, "ground_state": {"method": "r²SCAN", "program": "our DFT code", "energy_above_hull_meV_per_atom": 0, "magnetic_order": "antiferromagnetic"}, "notes_on_the_results": {"notes": ["At Ti, a coarser mesh of k-points changes the gradient by 21%.", "The gradient at Pd1, Pd2, Pd3 and Pd4 is what is left of large parts that cancel. In our repeats of gradients over 0.3 × 10²¹ V/m² that passed our other checks, our DFT code's and VASP's sizes differed by over a quarter at 3 of 36 sites of Pd and 12 of 55 of Pt.", "At Fe, Pd1, Pd2, Pd3 and Pd4, a coarser mesh of k-points may change the gradient by up to a quarter, or by 0.04 × 10²¹ V/m² where it is small.", "At Ti the asymmetry comes out as 0.54, with Vzz at right angles to c, and 49Ti's coupling and highest NQR line as 0.154 and 0.032 MHz. Only Vzz is given as a value, and it shows only that the gradient is near zero, since in a metal so small a one may be mostly the k-mesh's noise."]}, "run_times": {"this_property": ["Our DFT code, r²SCAN single point with electric field gradients, 2 runs (24 atoms, spin-polarised): 67 s (320 k-points) and 97 s (528 k-points) on 16 vCPUs (AMD EPYC)."]}}